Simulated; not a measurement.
{"formula": "EuGe3", "space_group": "P6_3/mmc", "property": "phonon-limited electrical resistivity", "method": {"name": "Harmonic phonons and their coupling to each spin's electrons by linear response in PBEsol, without spin–orbit coupling, and then the Boltzmann equation with the spins held in the ground state's order, whose result our own script scales to the converged plasma energies", "program": "dft", "known_error": "It leaves out magnons and disorder of the spins, and in our tests it gave 0.24 to 0.79 times the measured resistivities of seven magnets that are ordered at 300 K, and Fe's current a polarisation of 21%, against 77% measured in a film (arXiv:2412.20531), but no crystal in those tests has f electrons among its bands."}, "notes": ["The mesh of phonons stands for a supercell 12 Å wide.", "The resistivity that is given without an axis is the inverse of the conductivity's mean over directions, any mean free path is a mean too, and each plasma energy a root mean square.", "Magnons and disorder of the spins are left out. They add to the resistivity and mix the two spins' currents, the more so the nearer the ordering temperature is, which isn't calculated here. PBEsol treats the f electrons of Eu as ordinary band electrons, which is wrong where they are nearly localised.", "A magnet's phonons are interpolated plainly, with no correction from the mesh for the Fermi surface, which can put λ a fifth or more off.", "These numbers are for spins that are held in order, which can itself make directions differ. If the real crystal orders only below 300 K, or not at all, then at 300 K its current isn't polarised, and any disordered moments may scatter more than the phonons do.", "It's in PBEsol since we don't run r²SCAN's linear response on magnets.", "The remaining notes are on the crystal's structure and ground state.", "r²SCAN puts Eu's filled 4f levels too high, which narrows the gap of a compound of divalent Eu or closes it, and its volume can be 5% too small.", "r²SCAN can choose the wrong magnetic order in a metal."], "caution": "Some of these results are doubtful; see the notes after them.", "values": {"resistivity_300K_microohm_cm": 36, "principal_resistivity_300K_microohm_cm": [18, 56, 85], "current_weighted_mean_free_path_300K_nm": 4.3, "size_of_the_currents_spin_polarisation_percent": 0, "carriers_by_spin": {"each": {"plasma_energy_eV": 3.4, "states_at_fermi_level_per_eV_per_atom": 0.28, "electron_phonon_coupling_lambda": 0.56, "transport_electron_phonon_coupling": 0.74}}}, "structure": {"cell": {"a": 6.347, "c": 4.985}, "sites": [["Eu", "2c", "1/3", "2/3", 0.25], ["Ge", "6h", 0.8616, 0.7232, 0.25]], "relaxed_in": "r²SCAN", "starting_structure": "a calculated one from the Materials Project"}, "ground_state": {"method": "r²SCAN", "program": "dft", "energy_above_hull_meV_per_atom": 98, "magnetic_order": "antiferromagnetic"}, "notes_on_the_results": {"notes": ["The values aren't for the structure given, but for the one to which it relaxes again in PBEsol, where its volume is 6.3% smaller. The moments within its atoms' spheres are 2% below the ground state's.", "The two spins conduct alike along every direction, so the current isn't polarised.", "Any mean free path isn't scaled to the converged plasma energies, and its convergence wasn't checked. With an eighth of the points on the mesh for the Fermi surface, the resistivity differs by up to 6%. For any spin that carries much of the current, the full mesh's density of states is within 3% of the converged one. The phonons' own mesh wasn't refined. At q = (0, 0.25, 0), q = (0, 0.25, 0.5), q = (0.5, 0, 0), q = (0.5, 0, 0.5), q = (0.5, −0.25, 0) and q = (0.5, −0.25, 0.5) in the reciprocal axes of the cell that is given, where a distortion would double the magnetic cell, the phonons are merely interpolated, so an instability there could be missed.", "The remaining notes are on the crystal's structure and ground state.", "Learned potentials relaxed some other structures of this formula and put them higher, and DFT didn't calculate them, so one may still be lower."]}, "run_times": {"this_property": ["PBEsol single point (16 atoms, 24 k-points, spin-polarised): 16 s on 4 vCPUs (Intel Xeon).", "PBEsol single point (16 atoms, 280 k-points, spin-polarised): 20 s on 16 vCPUs (Intel Xeon).", "PBEsol relaxation, 2 runs (16 atoms, spin-polarised): 23 s (120 k-points, 6 steps) and 53 s (280 k-points, 5 steps) on 16 vCPUs (Intel Xeon).", "PBEsol DFPT electron–phonon coupling with its ground state and Boltzmann resistivity (16 atoms, 108 k-points, 4-point q-mesh, 2,048-point fine k- and q-mesh, spin-polarised): 2.7 h on 60 vCPUs (Intel Xeon).", "Together these used 164 vCPU-hours."]}}